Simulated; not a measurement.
{"step": "Rh(EtCp)(chd)* + O* → Rh(EtCp)* + cyclo[CH(O)CH2CH2CHCHCH]*", "covered_by": "O*, 12 in the cell, or 7.6 a nm²", "abbreviations": {"EtCp": "ethylcyclopentadienyl, C7H9", "chd": "1,3-cyclohexadiene, C6H8"}, "face": "Rh(111)", "about": "Part of a network of reactions for the thermal atomic layer deposition of Rh on itself. The slab was cut from the crystal at rev-vdW-DF2's lattice (a = 3.811 Å), and is 6.6 Å thick, with its lowest 50% of atoms held. In rev-vdW-DF2's tests of this slab with Cl, CO and an adatom, a finer k-mesh than the energies' moved an energy of adsorption by up to 0.01 eV (0.6%), a wider cell (where the site was the same) by 0.04 eV (2.1%), and more held layers by 0.06 eV (3.0%), where the percentages are of those energies' mean size. The clean slab has no moment in rev-vdW-DF2, but r²SCAN+rVV10 has a magnetic state that is 3 meV an atom lower, which isn't used.", "method": "Plane-wave PAW DFT in our DFT code. rev-vdW-DF2 made the structures and vibrations, from starts that learned potentials proposed, and r²SCAN+rVV10, optB88-vdW and RPBE are single points on those structures. optB88-vdW is close kin to rev-vdW-DF2, so their agreement shows little. RPBE has no dispersion, so it binds large fragments too weakly, to the slab and to each other. A star marks what is adsorbed. Energies are electronic, with no zero-point energy unless they say so. PET-MAD ran with D3 dispersion. The slab is Rh100, with its lowest 50 atoms held, in a cell of 1.57 nm² by 27.5 Å, with a dipole correction. Its k-mesh is 2×2 shifted for structures and 3×3 for energies, which are extrapolated from a Gaussian smearing of 0.2 eV. Each energy had a search for lower electronic states. rev-vdW-DF2's also tested for a magnet, and the other methods have spin only where it found one. In a bond or a structure the slab's atoms are marked (s) and the layer's (l), and z is from the slab's highest atom under the layer alone. Atoms count as bonded within 1.22 times the sum of their covalent radii plus 0.1 Å, and hollows of different stacking aren't told apart. Wavenumbers are with the slab held still, so by the reduced mass the stretch of a bond to one of its atoms is too low, by up to about half where that atom is much the lighter. The layer is held still too, so the stretch of a heavy atom's bond to one of its light atoms can be several times too low. The layer's copies are spectators, and whatever the equation names is added to them. Every structure has that same count, which stay whole on the slab but are arranged anew, and its energy is taken against the layer alone, as its own search arranged it, which needn't be the lowest way. What is added can squeeze the spectators into the rest of a small cell, which can cost more than on a wide face at this coverage. Only a metal atom that is added, bare or in a complex, may bond to spectators, and not if one of its ligands is their like. Any other bond to one counts as another species, and so as another step. Whether such a layer would form, or last at a process's temperature, isn't tested here. Each reactant and product is at its lowest found, in a cell of its own with the whole layer. But Rh(EtCp)(chd)* was sought by landing the free molecule, so a lower form may lie behind a barrier. A path may pass through such a form, and the values still count from the given one.", "the_layer_alone_in_rev-vdW-DF2": {"copies_by_their_bonds": {"O to 3 Rh": 12}}, "search": "The learned potential PET-MAD began 64 scans, and refined the lowest. DFT tried 3 of its lowest paths, and a lower one may exist. Moves between sites, of the spectators too, are taken to be faster than the step.", "known_errors": ["Against 15 barriers of small molecules on Ru, Rh, Ir and NiAl, derived from measurements (three are those of functionals that match molecular beams, one of them RPBE), the mean absolute error was 0.41 eV (46% of the mean size) in rev-vdW-DF2, 0.50 (55%) in r²SCAN+rVV10, 0.35 (39%) in optB88-vdW and 0.16 (18%) in RPBE. On average rev-vdW-DF2 put the 7 from the gas 0.56 eV (77%) too low, the 5 splittings on the surface 0.29 eV (31%) too low and the 3 recombinations 0.28 eV (22%) too high. In rev-vdW-DF2, 29 differences between them of over 0.2 eV (0.87 on average) were 58% off, and 86% had the right sign. So rev-vdW-DF2 missed our pass mark (0.2 eV and 25%, with differences under 50% off and 85% right in sign). RPBE met it. Trends between faces are barely tested. No measured case had a halogen, a precursor or a large ligand, or was on Mo or a silicide.", "In all 26 whole reactions that were checked against tabulated enthalpies (of metal halides, carbonyls and RuO₄), all four methods put the way from the gaseous precursor to the film too far uphill, by a mean 1.6 to 1.9 eV a molecule (47% to 57% of the mean size). Their spread doesn't show this error, and how it's shared among the steps is unknown.", "That check is of clean faces. Among spectators only two values were checked, water's binding among O on Ru and CO's barrier to burning among O on Rh (with 0.44 of a layer, against the measured 0.5), and the mean absolute error was 0.18 eV (20% of the mean size) in rev-vdW-DF2, 0.33 (37%) in r²SCAN+rVV10, 0.18 (21%) in optB88-vdW and 0.27 (30%) in RPBE. These are too few for a pass.", "A lower arrangement may exist. A fragment that is no step's reactant has seldom had such a start.", "Of 161 random states and tops on covered faces, a search twice as long from another seed found one lower by over 0.1 eV for 29 (18%), by 1.12 eV at most, and only a higher one for 25. It found one for 1 of the 2 that had none.", "In 14 random cases with no spin in the narrower cells, VASP's r²SCAN+rVV10 gave the saddles' heights over their two ends within 0.008 eV of this program's on average (1.0% of their mean size), and 0.04 eV at worst."], "outcome": "On the lowest proposed path DFT couldn't converge this step's saddle, so the barrier is only an estimate, which may be too high or too low. The top is no stationary point: DFT relaxed it with its reacting coordinates held where PET-MAD's path was highest, and with springs on any other bond within the adsorbate that was about to part. Its distances from the slab were held too, as a first relaxation slid away from that point or was otherwise unsound. ", "in_rev-vdW-DF2": {"apart": {"Rh(EtCp)(chd)*": "no bond to the slab", "O*": "O to 3 Rh"}, "at_the_top": {"bonds_to_the_slab_Å": {"O32–Rh(s)": [1.97, 1.98, 2.0]}, "own_bonds_Å": {"C2–C6": 1.53, "Rh1–C9": 2.2, "Rh1–C10": 2.24, "C9–C10": 1.43, "Rh1–C12": 2.25, "C10–C12": 1.43, "Rh1–C14": 2.21, "C12–C14": 1.43, "Rh1–C16": 2.13, "C9–C16": 1.45, "C14–C16": 1.44, "Rh1–C18": 2.53, "Rh1–C20": 2.2, "C18–C20": 1.43, "Rh1–C22": 2.33, "C20–C22": 1.4, "C22–C24": 1.51, "C24–C27": 1.54, "C18–C30": 1.37, "C27–C30": 1.5}, "bader_charge_e": 0.03, "bader_charges_e": {"Rh1": 0.47, "C2": 0.03, "C6": 0.06, "C9": -0.05, "C10": -0.09, "C12": -0.07, "C14": -0.06, "C16": -0.08, "C18": -0.07, "C20": -0.09, "C22": -0.08, "C24": 0.05, "C27": 0.03, "C30": -0.03, "O32": -0.75}, "work_function_eV": {"the_layer_alone": 6.37, "with_it": 4.3}, "moment_of_the_cell_μB": 0.38, "wavenumbers_cm-1": "94i 14 37 51 60 76 86 101 120 127 139 156 166 193 220 253 271 295 317 328 348 375 387 419 506 514 518 537 547 559 620 692 755 768 788 797 808 812 833 871 876 899 900 918 940 968 971 989 996 1004 1033 1039 1043 1049 1062 1130 1138 1155 1184 1205 1222 1239 1274 1285 1311 1324 1344 1357 1363 1374 1374 1389 1414 1417 1437 1447 1449 1486 1551 2880 2893 2904 2936 2942 2946 3006 3019 3021 3051 3063 3071 3086 3101 3127 3138 3149", "to_the_nearest_spectators_Å": ["H25–O(l) 2.21", "H13–O(l) 2.41", "H7–O(l) 2.51"]}}, "notes": ["Rh(EtCp)(chd)* is bound differently on the clean face (C to 1 Rh (×4)), so the two faces' values are of unlike states.", "Some of the clean face's values are from a cell of another width.", "The clean face's top is no saddle.", "The two faces' tops are bound in unlike ways, so their difference includes a change of path."], "doubts": ["Some of these results are doubtful; see the notes after them."], "notes_on_the_results": {"doubts": ["Rh(EtCp)(chd)* has a moment, but r²SCAN+rVV10 would make the whole slab a magnet. So that method ran without spin, and its energy includes rev-vdW-DF2's change with spin, of -0.01 eV.", "Rh(EtCp)(chd)* has no bond to the surface, but a Bader charge of +0.59 e in rev-vdW-DF2. The energy of such a transfer of charge depends on the cell's area, and these functionals tend to overstate it.", "The top has a moment, but r²SCAN+rVV10 would make the whole slab a magnet. So that method ran without spin, and its energy includes rev-vdW-DF2's change with spin, of -0.01 eV."]}, "run_times": ["a search for a fragment's layers with the learned potential PET-MAD (133 atoms): 1,316 s on 16 vCPUs (AMD EPYC).", "anneals by molecular dynamics, and relaxations with a learned potential, and not DFT (112 atoms): 91 s on one shared H100.", "relaxations with a learned potential, and not DFT (112 atoms): 1 s on one shared H100.", "rev-vdW-DF2 relaxation of a slab in our DFT code, 5 runs (112 atoms): 83 to 419 s each on 16 vCPUs (AMD EPYC, Intel Xeon).", "rev-vdW-DF2 single point on a slab in our DFT code, with a search for lower electronic states, 4 runs (112 to 144 atoms): 72 to 828 s each on 16 vCPUs (AMD EPYC).", "a search for a fragment's poses with the learned potential PET-MAD (131 atoms): 1,600 s on 16 vCPUs (AMD EPYC).", "a search for a step's saddles with the learned potential PET-MAD, 2 runs (132 to 144 atoms): 6,555 to 7,271 s each on 16 vCPUs (Intel Xeon).", "a search for a fragment's poses among spectators with the learned potential PET-MAD (143 atoms): 718 s on 16 vCPUs (Intel Xeon).", "rev-vdW-DF2 search for a saddle and its ends in our DFT code, with the learned potential PET-MAD choosing the steps (144 atoms): 40,162 s on 16 vCPUs (Intel Xeon).", "r²SCAN+rVV10 single point on a slab in our DFT code, with a search for lower electronic states, 2 runs (112 to 144 atoms): 408 to 471 s each on 16 vCPUs (AMD EPYC).", "optB88-vdW single point on a slab in our DFT code, with a search for lower electronic states (112 atoms): 104 s on 16 vCPUs (AMD EPYC).", "RPBE single point on a slab in our DFT code, with a search for lower electronic states (112 atoms): 100 s on 16 vCPUs (AMD EPYC).", "rev-vdW-DF2 relaxation of a held top in our DFT code, with the learned potential PET-MAD choosing the steps (144 atoms): 2,291 s on 16 vCPUs (Intel Xeon).", "rev-vdW-DF2 single point on a slab in our DFT code, with a search for lower electronic states (144 atoms): 991 s on 32 vCPUs (Intel Xeon).", "optB88-vdW single point on a slab in our DFT code, with a search for lower electronic states (144 atoms): 993 s on 32 vCPUs (Intel Xeon).", "RPBE single point on a slab in our DFT code, with a search for lower electronic states (144 atoms): 530 s on 32 vCPUs (AMD EPYC).", "rev-vdW-DF2 force constants of an adsorbate by finite differences in our DFT code, 6 runs (144 atoms): 2,683 to 10,636 s each on 16 vCPUs (AMD EPYC, Intel Xeon)."]}